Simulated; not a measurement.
{"formula": "SrPdSn", "space_group": "C2/m", "property": "orbital make-up of the electronic states", "method": {"name": "r²SCAN, with Löwdin's projections of the states", "program": "our DFT code", "known_error": "In our tests on 61 crystals, our DFT code and VASP agreed within 0.05 eV on a centre and 1 point on a share nine times in ten, but another choice of orbitals often changes a share by 10 to 60% of itself, and typically moves a centre by 0.1 eV, or by 0.3 for an early metal's d and 0.7 for a metal's p."}, "notes": ["Our DFT code projects the states on free atoms' orbitals, made orthogonal by Löwdin's method, and our own script averages over energy, so counts and shares are approximate.", "A shell's centre is the mean energy of the middle 80% of its filled states, over all its element's atoms, and its marks are the means around their 10% and 90% points. Its count includes its share of the bonds, so a formally empty shell has one too.", "Energies are from the Fermi level, and states are counted down to −12 eV, or −17 for Sn 5s and Sn 5p. A shell may have gaps between its marks, so its centre is a mean and needn't be a level. Weight in a distant band can pull a mark far out, and the centre too.", "Densities of states are of both spins, and are converged to about 5%, except beside narrow peaks and in dips. Those at the Fermi level are averaged over about 0.1 eV, so beside a steep edge they take in its tail.", "The rest of the states lies in shells that aren't named, such as most elements' outer s, or in no orbital, as between the atoms. Most metals' empty p shells aren't projected on, so their neighbours' counts and shares take in part of that weight.", "The empty d shell of Sr is projected on for the shares, and not for the counts.", "The d shell of Sr is wide enough to take in part of the neighbours' states, so its weight at the Fermi level can be too high.", "These states are calculated without spin–orbit coupling, which would split Sn 5p."], "values": {"filled_shells": {"Pd 4d": {"electrons_per_atom": 9.5, "centre_eV": -3.29, "lower_mark_eV": -4.3, "upper_mark_eV": -2.2}, "Sn 5s": {"electrons_per_atom": 1.6, "centre_eV": -7.43, "lower_mark_eV": -8.7, "upper_mark_eV": -2.5}, "Sn 5p": {"electrons_per_atom": 3.2, "centre_eV": -2.43, "lower_mark_eV": -4.5, "upper_mark_eV": -0.6}}, "states_at_the_fermi_level_per_eV_per_atom": 0.48, "mean_states_per_eV_per_atom_in_ranges_from_the_fermi_level": {"−1.5 to 0 eV": 0.44, "−0.3 to 0 eV": 0.35, "0 to 0.3 eV": 0.51, "0 to 1.5 eV": 0.48}, "shares_at_the_fermi_level_percent": {"Sn 5p": 37, "Sr 4d": 29, "Pd 4d": 15, "Sn 5s": 4, "the rest": 16}, "states_at_the_fermi_level_per_eV_per_atom_of_its_element": {"Sr 4d": 0.42, "Pd 4d": 0.21, "Sn 5s": 0.053, "Sn 5p": 0.54}}, "structure": {"cell": {"a": 12.043, "b": 4.701, "c": 5.741, "beta": 99.6}, "sites": [["Sr", "4i", 0.1185, 0, 0.3216], ["Pd", "4i", 0.2025, 0, 0.8656], ["Sn", "4i", 0.4027, 0, 0.1713]], "relaxed_in": "r²SCAN", "starting_structure": "a calculated one from the Alexandria database"}, "ground_state": {"method": "r²SCAN", "program": "our DFT code", "energy_above_hull_meV_per_atom": 21, "magnetic_order": "none"}, "notes_on_the_results": {"notes": ["Within 1.5 eV of the Fermi level the density of states, per eV and atom and averaged over about 0.1 eV, is highest (0.73) at the upper end of that range. Within 1.5 eV of the Fermi level it is lowest (0.21) at −0.40 eV.", "The remaining notes are on the crystal's structure and ground state.", "The crystal lies 21 meV per atom above another structure of this formula, one from Alexandria in space group P2_1/c."]}, "run_times": {"this_property": ["Our DFT code, r²SCAN single point with density of states, 2 runs (6 atoms, 448 k-points, 2,700-point k-mesh for the density of states): 55 to 58 s each on 16 vCPUs (Intel Xeon).", "Of these, the runs added for the analysis of the shells (methods run: r²SCAN) used 15 vCPU-minutes.", "Of these, the runs added for the analysis of the Fermi level (methods run: r²SCAN) used 15 vCPU-minutes.", "A calculation may also rest on runs that weren't added for it."]}}